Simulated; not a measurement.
{"formula": "Mg4P6N12S", "space_group": "I-43m", "property": "surface energy and band edges", "of": {"face": "(1 1 0)", "termination": "half a plane of P, with 2 N at 0.35 Å beneath it as cut"}, "method": {"name": "r²SCAN on a slab, with HSE06 for the band edges that are marked so", "program": "dft", "known_error": "In our tests on ten faces, ionisation energies were on average 0.4 eV off in HSE06 and 0.8 in r²SCAN, and up to 1.1 and 1.7 too low (MgO), and seven faces' affinities 0.3 and 0.4 eV off on average, and up to 0.9 and 1.2; the surface energy is untested."}, "notes": ["The band edges are the crystal's own, and leave out the face's states in the gap.", "The cut leaves half of one plane on each side, and a face that ends in a whole plane can have very different values.", "The cut breaks 8.2 Mg–N (2.07 Å) and 8.2 P–N (1.63 Å) bonds per nm², for the two new faces together.", "The slab is bare and stoichiometric. A learned potential (PET-OMat) chose its cut and starting positions, from which r²SCAN relaxed it, with its middle held. A reconstruction may have been missed.", "The remaining notes are on the crystal's structure and ground state.", "The gap in r²SCAN is typically 20 to 30% too narrow, by our tests."], "caution": "Some of these results are doubtful; see the notes after them.", "values": {"surface_energy_J_per_m2": 2.59, "ionisation_energy_eV": 7.09, "electron_affinity_eV": 1.58, "ionisation_energy_hse06_eV": 7.67, "electron_affinity_hse06_eV": 1.32, "gap_at_face_eV": 1.7, "filled_surface_states_above_valence_top_eV": 1.59, "empty_surface_states_below_conduction_bottom_eV": 2.23, "tensile_surface_stress_averaged_over_directions_N_per_m": 0.2, "outer_atoms_move_out_from_slab_middle_A": {"P": 0.05}}, "structure": {"cell": {"a": 8.285}, "sites": [["Mg", "8c", 0.1713, 0.1713, 0.1713], ["P", "12d", 0.25, 0.5, 0], ["N", "24g", 0.1428, 0.1428, 0.4173], ["S", "2a", 0, 0, 0]], "relaxed_in": "r²SCAN", "starting_structure": "a measured one from the Crystallography Open Database", "slab": {"atoms": 138, "thickness_A": 17.6, "surface_cell": {"a": 8.29, "b": 11.72, "gamma": 90.0}}}, "ground_state": {"method": "r²SCAN", "program": "dft", "energy_above_hull_meV_per_atom": 0, "magnetic_order": "none"}, "notes_on_the_results": {"notes": ["Relaxing forms new N–N bonds of 1.71 Å.", "It moves N atoms by up to 1.6 Å, so the values are of a face that has rearranged, and may no longer end as it was cut.", "The face's states suggest that broken P–N bonds are left dangling, and a face that rebonds can have a far lower energy and other band edges.", "Another cut of this face, which the learned potential puts about as low or lower, wasn't calculated to the end or failed a check."]}, "run_times": {"this_property": ["The learned potential PET-OMat, first guess at the structure, which DFT may not use (23 atoms): 9 s on 4 vCPUs (AMD EPYC).", "The learned potential PET-OMat, screening and relaxations of candidate slabs, 4 runs: from 1.8 min (at most 128 atoms, 1 face) to 4.8 min (at most 200 atoms, 2 faces) on 16 vCPUs (Intel Xeon), summing to 14 min.", "r²SCAN single point, 19 runs: from 19 s (69 atoms, 9 k-points, cell with vacuum) to 12 min (138 atoms, 40 k-points, cell with vacuum) on 16 vCPUs, summing to 43 min.", "r²SCAN single point, 5 runs: from 12 s (23 atoms, 54 k-points) to 68 s (46 atoms, 30 k-points) on 4 vCPUs (AMD EPYC), summing to 2.7 min.", "r²SCAN relaxation in a fixed cell, 7 runs (cell with vacuum): from 25 s (69 atoms, 4 k-points, 6 steps) to 8.7 min (138 atoms, 24 k-points, 8 steps) on 16 vCPUs (AMD EPYC), summing to 17 min.", "r²SCAN single point with band energies, 3 runs (cell with vacuum): from 83 s (115 atoms, 9 k-points, bands at 16 k-points) to 9.7 min (138 atoms, 40 k-points, bands at 17 k-points) on 16 vCPUs (AMD EPYC), summing to 14 min.", "r²SCAN single point with band energies (23 atoms, 3×3×3 k-mesh, bands at 1 k-point): 9 s on 4 vCPUs (AMD EPYC).", "HSE06 single point with band energies (23 atoms, 3×3×3 k-mesh, bands at 2 k-points): 22 s on 16 vCPUs (AMD EPYC).", "HSE06 single point, 3 runs (cell with vacuum): from 29 min (69 atoms, 4 k-points) to 3.2 h (92 atoms, 6 k-points) on 16 vCPUs (AMD EPYC), summing to 4.5 h.", "Together these used 97 vCPU-hours.", "These runs were for 6 cuts of its faces together."]}}